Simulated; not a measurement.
{"material": "Hf₂Pd on Si(001)", "family": "metallic compounds on silicon and germanium", "design": {"semiconductor": "Si", "face": "(001)", "contact": "Hf2Pd"}, "name": "Hf₂Pd on Si(001)", "semiconductor": "Si", "semiconductor_face": "(001)", "contact": "Hf2Pd", "contact_structure": "relaxed from COD 1522586", "contact_space_group": "I4/mmm", "spin": "none, so any magnetic order is left out", "terminating_element": null, "segregated_element": null, "method": "Periodic cells of alternating semiconductor and contact, each with two interfaces and its own orientation of the contact, which takes the strain. The learned potential PET-MAD chose each cell's endings and arrangement. Our DFT code then relaxed all but the semiconductor's middle in r²SCAN (PAW, 480 eV). A barrier joins r²SCAN's Fermi level to the bulk's HSE06 band edges through the electrostatic potential in that middle, with spin–orbit coupling in the valence edge. It and the interface energy are means of the cell's two interfaces. The interface energy is against the bulk semiconductor and the strained contact, whose strain energy is the learned potential's, at the chemical potentials given, which are in the middle of any range that is left free, and against the pure element for any added atoms. That with no reservoir has each cell at the potentials that favour it least, of those that the two crystals allow. A relaxation has settled once its forces are under 0.12 eV/Å and the next step promises under 0.03 eV, or once they are under 0.35 eV/Å and two steps have gained under 0.03 eV.", "check_against_measurements": {"summary": "This method failed its comparison with measurements on such contacts. Against published barriers of 12 compound contacts on Si and Ge, half of them sputtered nitrides and most with one reading, it was 0.30 eV off (root mean square). The difference between two contacts was 0.36 eV off, which is worse than the 0.26 eV of predicting none, and had the right sign in only 7 of 18 pairs that differ by 0.2 eV or more. Three of the nitrides, including the worst miss, had an amorphous layer at the interface, which the calculation lacks, but it fails without them too. SiGe and interface energies are unchecked. So these values are this method's, and aren't known to be a real contact's.", "properties": {}}, "notes": ["every interface is clean and at 0 K; the search lets the outer 3 to 4 Å of each crystal mix, which for a reactive metal can take up most or all of the contact, as that may be only 11 Å thick", "the search is short and can miss the lowest arrangement, and the barriers have no image lowering or band bending", "the k-mesh is shifted to leave out the zone's centre, so states at a band's very edge aren't sampled; a negative barrier means that the Fermi level lies in the band, and its size is rough", "VASP supplied the band edges' small steps from the k-mesh to the true extrema, and the spin–orbit shift"], "caution": "Some of these results are doubtful; see the notes after them.", "electron_barrier_eV": 0.31, "hole_barrier_eV": 0.81, "hse06_band_gap_eV": 1.12, "interface_energy_J_per_m2": 0.16, "interface_energy_with_no_reservoir_J_per_m2": 0.26, "values_are": "means over the cells", "cells_without_a_result": 0, "barrier_standard_error_eV": 0.15, "barrier_standard_error_is": "from the difference between a cell's two interfaces", "chemical_potentials_against_the_elements_eV": {"Si": 0.0, "Hf": -0.39, "Pd": -0.78}, "cells": [{"contact_face": "(001)", "contact_strains_percent": [5.2, 5.2], "area_angstrom2": 59.2, "formula": "Hf32Pd16Si69", "electron_barrier_eV": 0.2, "hole_barrier_eV": 0.91, "interface_energy_J_per_m2": 0.1, "rough_electron_barriers_at_the_semiconductors_upper_and_lower_faces_from_the_field_in_its_middle_eV": [-0.07, 0.47], "depth_of_the_deepest_atom_whose_bonding_differs_from_the_bulks_angstrom": 4.3, "k_mesh": [4, 4, 1], "largest_force_eV_per_angstrom": 0.115, "relaxation_settled": true, "thickest_mixed_layer_angstrom": 4.2, "contact_atoms": 48, "contact_atoms_over_3.6_angstrom_from_the_semiconductors": 18, "structure_from_the_learned_potential": {"lattice_angstrom": [[7.693, 0.0, 0.0], [0.0, 7.693, 0.0], [1.978, 0.924, 37.757]], "species": ["Hf", "Hf", "Hf", "Hf", "Hf", "Pd", "Pd", "Pd", "Pd", "Pd", "Si", "Si", "Hf", "Hf", "Hf", "Si", "Hf", "Si", "Hf", "Si", "Hf", "Si", "Si", "Si", "Si", "Si", "Si", "Si", "Si", "Si", "Si", "Si", "Si", "Si", "Si", "Si", "Si", "Si", "Si", "Si", "Si", "Si", "Si", "Si", "Si", "Si", "Si", "Si", "Si", "Si", "Si", "Si", "Si", "Si", "Si", "Si", "Si", "Si", "Si", "Si", "Si", "Si", "Si", "Si", "Si", "Si", "Si", "Si", "Si", "Si", "Si", "Si", "Si", "Si", "Si", "Si", "Si", "Hf", "Si", "Si", "Si", "Si", "Hf", "Hf", "Pd", "Hf", "Hf", "Hf", "Si", "Si", "Si", "Si", "Pd", "Pd", "Pd", "Pd", "Pd", "Hf", "Hf", "Hf", "Hf", "Hf", "Hf", "Hf", "Hf", "Hf", "Hf", "Pd", "Pd", "Pd", "Pd", "Pd", "Hf", "Hf", "Hf", "Hf", "Hf"], "cartesian_positions_angstrom": [[0.915, 2.07, -14.894], [7.309, 5.06, -14.836], [4.254, 3.82, -14.772], [2.551, 6.756, -14.742], [5.598, 0.706, -14.7], [3.189, 1.741, -13.688], [0.037, -0.316, -13.353], [5.164, 6.012, -13.384], [1.768, 4.082, -13.184], [6.857, 2.434, -12.861], [3.84, 0.013, -12.276], [1.848, 6.252, -12.042], [6.974, 4.909, -11.678], [1.421, 1.278, -11.501], [4.376, 2.611, -11.333], [4.295, 5.285, -11.145], [6.158, 0.111, -10.893], [7.128, 2.655, -10.344], [1.917, 4.252, -10.222], [0.594, 6.613, -10.0], [3.288, -0.431, -9.657], [2.688, 2.038, -9.132], [5.62, 5.677, -9.109], [5.269, 1.919, -8.848], [5.796, -0.06, -7.661], [5.704, 3.862, -7.551], [1.733, 5.803, -8.114], [1.895, 3.611, -7.424], [2.017, 0.246, -7.314], [3.837, 3.852, -6.112], [3.962, 0.001, -6.088], [-0.07, 3.802, -6.144], [-0.015, 0.037, -6.164], [3.846, 5.77, -4.76], [3.846, 1.923, -4.76], [0.0, 5.77, -4.76], [0.0, 1.923, -4.76], [5.77, 1.923, -3.4], [5.77, 5.77, -3.4], [1.923, 1.923, -3.4], [1.923, 5.77, -3.4], [5.77, 3.846, -2.04], [5.77, 7.693, -2.04], [1.923, 3.846, -2.04], [1.923, 7.693, -2.04], [0.0, 0.0, -0.68], [0.0, 3.846, -0.68], [3.846, 0.0, -0.68], [3.846, 3.846, -0.68], [0.0, 1.923, 0.68], [0.0, 5.77, 0.68], [3.846, 1.923, 0.68], [3.846, 5.77, 0.68], [1.923, 5.77, 2.04], [1.923, 1.923, 2.04], [5.77, 5.77, 2.04], [5.77, 1.923, 2.04], [1.923, 7.693, 3.4], [1.923, 3.846, 3.4], [5.77, 7.693, 3.4], [5.77, 3.846, 3.4], [3.846, 3.846, 4.76], [3.846, 0.0, 4.76], [0.0, 3.846, 4.76], [0.0, 0.0, 4.76], [3.842, 5.767, 6.113], [3.866, 1.926, 6.132], [7.686, 5.766, 6.094], [7.684, 1.926, 6.119], [1.909, 5.756, 7.439], [5.771, 5.754, 7.45], [1.912, 1.927, 7.479], [5.795, 1.921, 7.548], [1.784, 7.677, 8.815], [1.814, 3.848, 8.855], [5.857, 7.649, 8.893], [5.874, 3.869, 8.918], [3.838, 1.914, 9.7], [3.814, 6.981, 9.841], [3.842, 4.514, 9.899], [7.666, 6.924, 10.258], [7.698, 4.59, 10.266], [1.932, 0.447, 11.588], [1.922, 3.373, 11.722], [3.568, 5.796, 11.765], [5.651, 0.322, 11.835], [5.729, 3.599, 11.926], [0.467, 5.737, 12.825], [3.764, 1.902, 12.947], [7.64, 1.807, 13.065], [5.398, 5.862, 13.491], [2.972, 6.672, 13.815], [3.59, 4.262, 13.94], [1.928, 0.971, 14.492], [6.964, 7.399, 14.506], [0.77, 3.67, 14.527], [5.563, 2.23, 14.552], [4.532, 7.621, 15.848], [6.145, 4.614, 15.893], [1.477, 6.106, 15.995], [3.03, 2.976, 16.091], [7.66, 1.6, 16.223], [5.321, 2.299, 17.898], [2.302, 0.696, 17.914], [6.838, 6.898, 17.879], [3.818, 5.357, 17.908], [0.721, 3.893, 17.923], [6.122, 4.698, 19.527], [3.049, 2.981, 19.497], [7.606, 1.495, 19.474], [4.587, 7.678, 19.534], [1.467, 6.147, 19.499], [5.336, 2.321, 21.08], [2.218, 0.691, 21.081], [6.896, 6.96, 21.132], [3.838, 5.358, 21.068], [0.701, 3.801, 20.99]]}, "structure_relaxed_in_r2scan": {"lattice_angstrom": [[7.693, 0.0, 0.0], [0.0, 7.693, 0.0], [1.939, 0.882, 37.854]], "species": ["Hf", "Hf", "Hf", "Hf", "Hf", "Pd", "Pd", "Pd", "Pd", "Pd", "Si", "Si", "Hf", "Hf", "Hf", "Si", "Hf", "Si", "Hf", "Si", "Hf", "Si", "Si", "Si", "Si", "Si", "Si", "Si", "Si", "Si", "Si", "Si", "Si", "Si", "Si", "Si", "Si", "Si", "Si", "Si", "Si", "Si", "Si", "Si", "Si", "Si", "Si", "Si", "Si", "Si", "Si", "Si", "Si", "Si", "Si", "Si", "Si", "Si", "Si", "Si", "Si", "Si", "Si", "Si", "Si", "Si", "Si", "Si", "Si", "Si", "Si", "Si", "Si", "Si", "Si", "Si", "Si", "Hf", "Si", "Si", "Si", "Si", "Hf", "Hf", "Pd", "Hf", "Hf", "Hf", "Si", "Si", "Si", "Si", "Pd", "Pd", "Pd", "Pd", "Pd", "Hf", "Hf", "Hf", "Hf", "Hf", "Hf", "Hf", "Hf", "Hf", "Hf", "Pd", "Pd", "Pd", "Pd", "Pd", "Hf", "Hf", "Hf", "Hf", "Hf"], "cartesian_positions_angstrom": [[0.977, 2.124, -14.893], [7.344, 5.144, -14.822], [4.246, 3.843, -14.742], [2.582, 6.78, -14.726], [5.617, 0.706, -14.744], [3.221, 1.723, -13.652], [0.044, -0.229, -13.351], [5.163, 6.048, -13.344], [1.801, 4.088, -13.154], [6.802, 2.639, -13.044], [3.863, 0.026, -12.177], [1.87, 6.257, -12.03], [6.949, 5.039, -11.611], [1.417, 1.239, -11.463], [4.392, 2.633, -11.332], [4.174, 5.28, -11.194], [6.167, 0.184, -10.749], [7.104, 2.708, -10.495], [1.863, 4.242, -10.222], [0.651, 6.696, -9.986], [3.322, -0.439, -9.538], [2.691, 2.041, -9.127], [5.594, 5.563, -9.226], [5.228, 1.905, -8.842], [5.882, -0.115, -7.748], [5.678, 3.853, -7.557], [1.614, 5.823, -8.074], [1.911, 3.599, -7.437], [2.02, 0.286, -7.298], [3.834, 3.852, -6.101], [4.008, -0.012, -6.134], [-0.062, 3.807, -6.162], [-0.003, 0.023, -6.158], [3.846, 5.77, -4.76], [3.846, 1.923, -4.76], [0.0, 5.77, -4.76], [0.0, 1.923, -4.76], [5.77, 1.923, -3.4], [5.77, 5.77, -3.4], [1.923, 1.923, -3.4], [1.923, 5.77, -3.4], [5.77, 3.846, -2.04], [5.77, 7.693, -2.04], [1.923, 3.846, -2.04], [1.923, 7.693, -2.04], [0.0, 0.0, -0.68], [0.0, 3.846, -0.68], [3.846, 0.0, -0.68], [3.846, 3.846, -0.68], [0.0, 1.923, 0.68], [0.0, 5.77, 0.68], [3.846, 1.923, 0.68], [3.846, 5.77, 0.68], [1.923, 5.77, 2.04], [1.923, 1.923, 2.04], [5.77, 5.77, 2.04], [5.77, 1.923, 2.04], [1.923, 7.693, 3.4], [1.923, 3.846, 3.4], [5.77, 7.693, 3.4], [5.77, 3.846, 3.4], [3.846, 3.846, 4.76], [3.846, 0.0, 4.76], [0.0, 3.846, 4.76], [0.0, 0.0, 4.76], [3.845, 5.764, 6.139], [3.869, 1.926, 6.145], [7.687, 5.766, 6.101], [7.682, 1.924, 6.09], [1.896, 5.751, 7.467], [5.79, 5.761, 7.474], [1.886, 1.93, 7.453], [5.829, 1.932, 7.528], [1.788, 7.696, 8.831], [1.792, 3.827, 8.875], [5.871, 7.671, 8.906], [5.889, 3.868, 8.936], [3.85, 1.911, 9.558], [3.815, 6.967, 9.83], [3.831, 4.498, 9.883], [7.668, 6.938, 10.299], [7.719, 4.637, 10.326], [2.008, 0.496, 11.587], [1.946, 3.398, 11.765], [3.594, 5.776, 11.75], [5.537, 0.35, 11.858], [5.699, 3.608, 11.915], [0.498, 5.834, 12.816], [3.719, 1.911, 13.149], [7.616, 1.779, 13.055], [5.44, 5.838, 13.477], [3.128, 6.806, 13.756], [3.547, 4.356, 14.03], [1.837, 0.92, 14.514], [6.939, 7.403, 14.556], [0.759, 3.661, 14.538], [5.611, 2.294, 14.546], [4.531, 7.665, 15.935], [6.166, 4.619, 15.96], [1.501, 6.09, 16.015], [2.99, 2.99, 16.139], [7.647, 1.605, 16.287], [5.31, 2.303, 17.938], [2.31, 0.687, 17.958], [6.846, 6.892, 17.922], [3.808, 5.357, 17.945], [0.704, 3.905, 17.978], [6.09, 4.641, 19.577], [3.016, 3.01, 19.559], [7.63, 1.477, 19.569], [4.595, 7.653, 19.576], [1.478, 6.15, 19.557], [5.308, 2.291, 21.149], [2.213, 0.701, 21.176], [6.876, 6.934, 21.22], [3.832, 5.367, 21.161], [0.681, 3.814, 21.121]]}}, {"contact_face": "(001)", "contact_strains_percent": [-7.0, -7.0], "area_angstrom2": 74.0, "formula": "Hf37Pd16Si79", "electron_barrier_eV": 0.42, "hole_barrier_eV": 0.7, "interface_energy_J_per_m2": 0.22, "rough_electron_barriers_at_the_semiconductors_upper_and_lower_faces_from_the_field_in_its_middle_eV": [0.53, 0.31], "depth_of_the_deepest_atom_whose_bonding_differs_from_the_bulks_angstrom": 4.1, "k_mesh": [4, 4, 1], "largest_force_eV_per_angstrom": 0.09, "relaxation_settled": true, "thickest_mixed_layer_angstrom": 3.6, "contact_atoms": 53, "contact_atoms_over_3.6_angstrom_from_the_semiconductors": 19, "structure_from_the_learned_potential": {"lattice_angstrom": [[3.846, 7.693, 0.0], [-7.693, 3.846, 0.0], [1.828, -2.85, 33.983]], "species": ["Pd", "Pd", "Pd", "Pd", "Pd", "Pd", "Pd", "Pd", "Si", "Si", "Si", "Hf", "Hf", "Hf", "Si", "Hf", "Hf", "Si", "Si", "Si", "Si", "Si", "Si", "Si", "Si", "Si", "Si", "Si", "Si", "Si", "Si", "Si", "Si", "Si", "Si", "Si", "Si", "Si", "Si", "Si", "Si", "Si", "Si", "Si", "Si", "Si", "Si", "Si", "Si", "Si", "Si", "Si", "Si", "Si", "Si", "Si", "Si", "Si", "Si", "Si", "Si", "Si", "Si", "Si", "Si", "Si", "Si", "Si", "Si", "Si", "Si", "Si", "Si", "Si", "Si", "Si", "Si", "Si", "Si", "Si", "Si", "Si", "Hf", "Si", "Si", "Si", "Si", "Si", "Si", "Hf", "Si", "Si", "Hf", "Hf", "Hf", "Hf", "Hf", "Hf", "Si", "Si", "Hf", "Hf", "Hf", "Hf", "Hf", "Hf", "Hf", "Hf", "Pd", "Pd", "Pd", "Pd", "Pd", "Pd", "Pd", "Pd", "Hf", "Hf", "Hf", "Hf", "Hf", "Hf", "Hf", "Hf", "Hf", "Hf", "Hf", "Hf", "Hf", "Hf", "Hf", "Hf"], "cartesian_positions_angstrom": [[-5.645, 4.751, -13.208], [3.152, 7.71, -13.141], [-1.783, 2.816, -12.955], [0.332, 6.89, -12.854], [-2.336, 5.883, -12.725], [-0.609, 9.581, -12.68], [-3.192, 8.611, -12.657], [0.659, 4.057, -12.453], [2.363, 5.616, -12.234], [-3.698, 4.078, -11.939], [0.177, 1.864, -11.652], [-4.674, 6.628, -11.237], [-1.511, 7.569, -10.675], [-6.083, 3.769, -10.615], [0.434, 5.712, -10.553], [2.102, 7.898, -10.561], [-1.514, 3.929, -10.399], [-3.8, 2.085, -10.278], [-3.812, 9.295, -10.203], [-2.805, 5.87, -8.927], [-5.203, 5.774, -8.766], [2.008, 5.643, -8.793], [-1.805, 9.557, -8.73], [-2.066, 2.006, -8.632], [-1.953, 4.019, -7.507], [-5.739, 3.86, -7.496], [-1.951, 7.591, -7.489], [1.941, 7.643, -7.496], [-5.787, 7.621, -7.419], [-0.006, 7.658, -6.146], [-3.835, 3.843, -6.113], [-3.858, 7.71, -6.096], [-7.676, 3.857, -6.138], [-0.031, 3.859, -6.12], [0.0, 9.616, -4.76], [-3.846, 5.77, -4.76], [-3.846, 9.616, -4.76], [0.0, 1.923, -4.76], [0.0, 5.77, -4.76], [1.923, 5.77, -3.4], [-1.923, 1.923, -3.4], [-1.923, 5.77, -3.4], [-1.923, 9.616, -3.4], [-5.77, 5.77, -3.4], [1.923, 7.693, -2.04], [-1.923, 3.846, -2.04], [-1.923, 7.693, -2.04], [-5.77, 3.846, -2.04], [-5.77, 7.693, -2.04], [-3.846, 7.693, -0.68], [-7.693, 3.846, -0.68], [0.0, 3.846, -0.68], [0.0, 7.693, -0.68], [-3.846, 3.846, -0.68], [-3.846, 9.616, 0.68], [0.0, 1.923, 0.68], [0.0, 5.77, 0.68], [0.0, 9.616, 0.68], [-3.846, 5.77, 0.68], [-1.923, 5.77, 2.04], [-1.923, 9.616, 2.04], [-5.77, 5.77, 2.04], [1.923, 5.77, 2.04], [-1.923, 1.923, 2.04], [-1.923, 7.693, 3.4], [-5.77, 3.846, 3.4], [-5.77, 7.693, 3.4], [1.923, 7.693, 3.4], [-1.923, 3.846, 3.4], [0.0, 3.846, 4.76], [0.0, 7.693, 4.76], [-3.846, 3.846, 4.76], [-3.846, 7.693, 4.76], [-3.846, 11.539, 4.76], [1.915, 5.737, 7.159], [-0.174, 5.736, 6.159], [-0.048, 9.572, 6.025], [-3.656, 5.793, 6.126], [-3.693, 9.64, 6.124], [0.071, 1.938, 6.132], [-5.589, 5.992, 7.404], [-1.822, 9.6, 7.725], [-2.684, 2.614, 8.147], [-1.999, 5.321, 7.783], [2.305, 4.112, 8.73], [-0.295, 1.577, 8.435], [-4.88, 4.109, 8.589], [1.98, 7.408, 8.722], [-0.214, 8.251, 9.168], [-2.669, 7.436, 9.438], [-0.778, 3.208, 10.037], [0.254, -0.106, 9.942], [-5.281, 2.547, 10.687], [0.091, 5.667, 10.187], [1.61, 2.1, 10.428], [-2.037, 1.066, 10.993], [2.983, 5.509, 10.925], [-2.977, 4.499, 10.547], [-0.691, 7.846, 11.59], [-3.875, 6.801, 11.666], [-0.767, 3.077, 12.788], [0.22, 0.105, 12.783], [1.174, 6.719, 13.13], [-2.721, 8.752, 13.119], [-3.622, 2.04, 13.29], [-1.758, 5.851, 13.008], [-4.676, 4.797, 13.165], [2.006, 3.849, 13.308], [-5.64, 2.948, 15.025], [-0.811, 7.738, 14.96], [-1.665, 1.032, 14.877], [3.117, 5.883, 14.969], [-3.628, 6.793, 15.022], [-2.659, 3.943, 14.984], [0.089, 4.852, 14.986], [1.053, 1.919, 14.965], [-3.669, 1.993, 17.006], [1.132, 6.824, 16.858], [0.148, 0.065, 16.918], [-2.687, 8.727, 16.947], [-1.746, 5.81, 16.906], [-0.835, 2.928, 16.922], [2.08, 3.91, 16.821], [-4.632, 4.839, 16.893], [-5.629, 3.056, 19.145], [-0.78, 7.624, 19.116], [-1.737, 1.006, 19.112], [2.994, 5.802, 19.092], [-3.728, 6.756, 18.985], [-2.656, 3.983, 19.234], [0.22, 4.851, 19.107], [1.124, 2.034, 19.065]]}, "structure_relaxed_in_r2scan": {"lattice_angstrom": [[3.846, 7.693, 0.0], [-7.693, 3.846, 0.0], [1.978, -2.86, 34.038]], "species": ["Pd", "Pd", "Pd", "Pd", "Pd", "Pd", "Pd", "Pd", "Si", "Si", "Si", "Hf", "Hf", "Hf", "Si", "Hf", "Hf", "Si", "Si", "Si", "Si", "Si", "Si", "Si", "Si", "Si", "Si", "Si", "Si", "Si", "Si", "Si", "Si", "Si", "Si", "Si", "Si", "Si", "Si", "Si", "Si", "Si", "Si", "Si", "Si", "Si", "Si", "Si", "Si", "Si", "Si", "Si", "Si", "Si", "Si", "Si", "Si", "Si", "Si", "Si", "Si", "Si", "Si", "Si", "Si", "Si", "Si", "Si", "Si", "Si", "Si", "Si", "Si", "Si", "Si", "Si", "Si", "Si", "Si", "Si", "Si", "Si", "Hf", "Si", "Si", "Si", "Si", "Si", "Si", "Hf", "Si", "Si", "Hf", "Hf", "Hf", "Hf", "Hf", "Hf", "Si", "Si", "Hf", "Hf", "Hf", "Hf", "Hf", "Hf", "Hf", "Hf", "Pd", "Pd", "Pd", "Pd", "Pd", "Pd", "Pd", "Pd", "Hf", "Hf", "Hf", "Hf", "Hf", "Hf", "Hf", "Hf", "Hf", "Hf", "Hf", "Hf", "Hf", "Hf", "Hf", "Hf"], "cartesian_positions_angstrom": [[-5.829, 4.729, -13.104], [2.978, 7.756, -13.12], [-1.915, 2.752, -12.905], [0.253, 6.947, -12.767], [-2.327, 5.938, -12.732], [-0.826, 9.621, -12.916], [-3.34, 8.563, -12.801], [0.528, 4.007, -12.37], [2.24, 5.593, -12.193], [-3.739, 4.191, -12.044], [0.118, 1.808, -11.507], [-4.682, 6.662, -11.188], [-1.616, 7.705, -10.577], [-5.92, 3.696, -10.422], [0.27, 5.7, -10.52], [2.092, 7.843, -10.446], [-1.666, 3.859, -10.337], [-3.689, 2.058, -10.748], [-3.866, 9.35, -10.332], [-2.828, 5.888, -8.891], [-5.177, 5.791, -8.69], [1.968, 5.6, -8.855], [-1.106, 9.568, -8.588], [-2.6, 1.959, -8.514], [-1.95, 3.995, -7.526], [-5.75, 3.836, -7.499], [-1.918, 7.625, -7.53], [1.944, 7.606, -7.502], [-5.781, 7.649, -7.392], [0.002, 7.641, -6.14], [-3.835, 3.858, -6.111], [-3.819, 7.725, -6.11], [-7.683, 3.851, -6.139], [-0.046, 3.849, -6.114], [0.0, 9.616, -4.76], [-3.846, 5.77, -4.76], [-3.846, 9.616, -4.76], [0.0, 1.923, -4.76], [0.0, 5.77, -4.76], [1.923, 5.77, -3.4], [-1.923, 1.923, -3.4], [-1.923, 5.77, -3.4], [-1.923, 9.616, -3.4], [-5.77, 5.77, -3.4], [1.923, 7.693, -2.04], [-1.923, 3.846, -2.04], [-1.923, 7.693, -2.04], [-5.77, 3.846, -2.04], [-5.77, 7.693, -2.04], [-3.846, 7.693, -0.68], [-7.693, 3.846, -0.68], [0.0, 3.846, -0.68], [0.0, 7.693, -0.68], [-3.846, 3.846, -0.68], [-3.846, 9.616, 0.68], [0.0, 1.923, 0.68], [0.0, 5.77, 0.68], [0.0, 9.616, 0.68], [-3.846, 5.77, 0.68], [-1.923, 5.77, 2.04], [-1.923, 9.616, 2.04], [-5.77, 5.77, 2.04], [1.923, 5.77, 2.04], [-1.923, 1.923, 2.04], [-1.923, 7.693, 3.4], [-5.77, 3.846, 3.4], [-5.77, 7.693, 3.4], [1.923, 7.693, 3.4], [-1.923, 3.846, 3.4], [0.0, 3.846, 4.76], [0.0, 7.693, 4.76], [-3.846, 3.846, 4.76], [-3.846, 7.693, 4.76], [-3.846, 11.539, 4.76], [1.938, 5.729, 7.129], [-0.172, 5.732, 6.159], [-0.089, 9.569, 6.019], [-3.715, 5.784, 6.137], [-3.664, 9.655, 6.107], [-0.06, 1.941, 6.133], [-5.646, 5.958, 7.473], [-1.826, 9.619, 7.769], [-2.576, 2.533, 8.083], [-2.012, 5.242, 7.744], [2.336, 4.14, 8.747], [-0.205, 1.444, 8.453], [-4.744, 4.102, 8.637], [2.092, 7.282, 8.809], [-0.116, 8.141, 9.25], [-2.624, 7.422, 9.332], [-0.721, 3.09, 10.029], [0.309, -0.128, 10.1], [-5.198, 2.502, 10.675], [0.177, 5.531, 10.375], [1.724, 2.067, 10.407], [-2.008, 0.97, 11.077], [3.046, 5.447, 10.973], [-2.85, 4.464, 10.584], [-0.698, 7.784, 11.616], [-3.76, 6.783, 11.641], [-0.75, 3.064, 12.748], [0.294, 0.098, 12.874], [1.193, 6.686, 13.21], [-2.678, 8.706, 13.152], [-3.612, 2.01, 13.322], [-1.727, 5.828, 13.143], [-4.605, 4.788, 13.155], [2.034, 3.803, 13.307], [-5.605, 2.94, 15.055], [-0.787, 7.76, 15.09], [-1.557, 1.038, 14.779], [3.143, 5.882, 14.996], [-3.638, 6.768, 15.07], [-2.654, 3.893, 15.045], [0.13, 4.833, 15.103], [1.128, 1.91, 15.076], [-3.673, 1.978, 17.086], [1.175, 6.842, 16.922], [0.176, 0.042, 17.008], [-2.68, 8.729, 17.054], [-1.745, 5.811, 16.972], [-0.832, 2.868, 16.961], [2.116, 3.901, 16.866], [-4.61, 4.817, 16.967], [-5.615, 3.034, 19.236], [-0.773, 7.655, 19.174], [-1.712, 1.019, 19.146], [3.004, 5.766, 19.15], [-3.708, 6.742, 19.078], [-2.64, 3.95, 19.255], [0.217, 4.812, 19.039], [1.16, 2.026, 19.132]]}}], "notes_on_the_results": {"notes": ["at electron barriers under 0.11 eV the Fermi level is inside r²SCAN's own conduction band, whose electrons may hold the barrier up", "in all of its cells the two crystals have mixed, so the interface isn't abrupt: the barrier there is that of the mixed layer found, and not of the contact's own crystal and face, and the interface energy includes the heat of that reaction, as far as this thin cell and short search let it go", "the search could add or remove atoms at the chemical potentials given, as if from a reservoir, and the interface energy includes what that gained; had the two crystals been their only source, with pure elements left over, the same cells would give 0.26 J/m², or less if those elements reacted in turn"]}, "run_times": ["structure search with the learned potential PET-MAD, 2 runs (117 to 132 atoms): 689 to 1,157 s each on 16 vCPUs (AMD EPYC).", "r²SCAN relaxation in our DFT code, 2 runs (117 to 132 atoms): 143 to 230 s each on 16 vCPUs (AMD EPYC, Intel Xeon).", "r²SCAN single point in our DFT code (117 atoms): 568 s on 16 vCPUs (AMD EPYC).", "r²SCAN single point in our DFT code (132 atoms): 174 s on 16 vCPUs (AMD EPYC)."]}